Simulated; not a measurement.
{"formula": "Sc2RhGe", "space_group": "P2_1/m", "property": "electric field gradients and quadrupole couplings", "method": {"name": "r²SCAN", "program": "dft", "known_error": "In our tests on 74 crystals, 83 quadrupole couplings of various elements lay typically 10% from the measured ones, and within 25% four times in five, though small ones can be far off."}, "notes": ["The gradients are for atoms at rest. Vzz is the tensor's principal value of largest size. A coupling is the size of eQVzz/h, for the isotope's tabulated quadrupole moment Q (Stone, IAEA, INDC(NDS)-0833, 2021). A site's number counts its element's sites in the structure's order."], "caution": "Some of these results are doubtful; see the notes after them.", "values": {"sites": {"Sc1": {"Vzz_1e21_V_per_m2": 1.88, "asymmetry": 0.74, "Vzz_axis": "at 68° to its shortest bond (to Rh)", "isotope": "45Sc", "quadrupole_coupling_size_MHz": 10.0, "highest_NQR_line_MHz": 2.02}, "Sc2": {"Vzz_1e21_V_per_m2": -0.25, "asymmetry": 0.92, "Vzz_axis": "along b", "isotope": "45Sc", "quadrupole_coupling_size_MHz": 1.32, "highest_NQR_line_MHz": 0.258}, "Rh": {"Vzz_1e21_V_per_m2": 9.7, "asymmetry": 0.57}, "Ge": {"Vzz_1e21_V_per_m2": 12.2, "asymmetry": 0.16, "isotope": "73Ge", "quadrupole_coupling_size_MHz": 58.0, "highest_NQR_line_MHz": 9.65}}}, "structure": {"cell": {"a": 5.478, "b": 4.375, "c": 6.604, "beta": 113.05}, "sites": [["Sc", "2e", 0.1888, 0.25, 0.4203], ["Sc", "2e", 0.2306, 0.25, 0.9083], ["Rh", "2e", 0.6465, 0.25, 0.3015], ["Ge", "2e", 0.6775, 0.25, 0.7954]], "relaxed_in": "r²SCAN", "starting_structure": "a calculated one from the Alexandria database"}, "ground_state": {"method": "r²SCAN", "program": "dft", "energy_above_hull_meV_per_atom": 81, "magnetic_order": "none"}, "notes_on_the_results": {"notes": ["At Rh and Ge, a coarser mesh of k-points may change the gradient by up to a quarter, or by 0.04 × 10²¹ V/m² where it is small.", "Where the asymmetry is near 1, Vzz's sign and axis say little."]}, "run_times": {"this_property": ["r²SCAN single point with electric field gradients, 2 runs (8 atoms): 13 s (1,320 k-points) and 50 s (2,816 k-points) on 16 vCPUs."]}}